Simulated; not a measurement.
{"formula": "Ce3Au6Sn5", "space_group": "Pmmn", "property": "orbital make-up of the electronic states", "method": {"name": "r²SCAN, with Löwdin's projections of the states", "program": "our DFT code", "known_error": "In our tests on 61 crystals, our DFT code and VASP agreed within 0.05 eV on a centre and 1 point on a share nine times in ten, but another choice of orbitals often changes a share by 10 to 60% of itself, and typically moves a centre by 0.1 eV, or by 0.3 for an early metal's d and 0.7 for a metal's p."}, "notes": ["Our DFT code projects the states on free atoms' orbitals, made orthogonal by Löwdin's method, and our own script averages over energy, so counts and shares are approximate.", "A shell's centre is the mean energy of the middle 80% of its filled states, over all its element's atoms, and its marks are the means around their 10% and 90% points. Its count includes its share of the bonds, so a formally empty shell has one too.", "Energies are from the Fermi level, and states are counted down to −12 eV, or −17 for Ce 5d, Sn 5s and Sn 5p. A shell may have gaps between its marks, so its centre is a mean and needn't be a level. Weight in a distant band can pull a mark far out, and the centre too.", "Densities of states are of both spins, and are converged to about 5%, except beside narrow peaks and in dips. Those at the Fermi level are averaged over about 0.1 eV, so beside a steep edge they take in its tail.", "The rest of the states lies in shells that aren't named, such as most elements' outer s, or in no orbital, as between the atoms. Most metals' empty p shells aren't projected on, so their neighbours' counts and shares take in part of that weight.", "The d shell of Ce is wide enough to take in part of the neighbours' states, so its weight in the filled states and at the Fermi level can be too high.", "These states are calculated without spin–orbit coupling, which would split Au 5d, Ce 4f and Sn 5p.", "The remaining notes are on the crystal's structure and ground state.", "r²SCAN leaves the 4f electron of trivalent Ce at the Fermi level, which can make an insulator a metal. A partly filled 4f shell has several states in r²SCAN, and a calculation can end in one that is up to 0.1 eV per atom above the lowest.", "r²SCAN can give a metal moments that are too large, or that the real one lacks, and can choose the wrong order."], "caution": "The crystal's structure or ground state is in some doubt; see the notes after the results.", "structure": {"origin_choice": 2, "cell": {"a": 4.611, "b": 13.76, "c": 10.293}, "sites": [["Ce", "2a", 0.25, 0.25, 0.2435], ["Ce", "4e", 0.25, 0.5656, 0.2463], ["Au", "2b", 0.25, 0.75, 0.0374], ["Au", "2b", 0.25, 0.75, 0.438], ["Au", "4e", 0.25, 0.1037, 0.9758], ["Au", "4e", 0.25, 0.5892, 0.6188], ["Sn", "2a", 0.25, 0.25, 0.7773], ["Sn", "4e", 0.25, 0.1079, 0.5249], ["Sn", "4e", 0.25, 0.5874, 0.8785]], "relaxed_in": "r²SCAN", "starting_structure": "a calculated one from the Materials Project"}, "values": {"filled_shells": {"Ce 5d": {"electrons_per_atom": 2.2, "centre_eV": -2.64, "lower_mark_eV": -7.3, "upper_mark_eV": -0.4}, "Ce 4f": {"electrons_per_atom": 1.2, "centre_eV": -0.53, "lower_mark_eV": -1.5, "upper_mark_eV": -0.2}, "Au 5d": {"electrons_per_atom": 9.6, "centre_eV": -4.99, "lower_mark_eV": -6.1, "upper_mark_eV": -3.5}, "Sn 5s": {"electrons_per_atom": 1.5, "centre_eV": -7.64, "lower_mark_eV": -9.6, "upper_mark_eV": -2.5}, "Sn 5p": {"electrons_per_atom": 2.9, "centre_eV": -3.13, "lower_mark_eV": -6.4, "upper_mark_eV": -0.7}}, "states_at_the_fermi_level_per_eV_per_atom": 0.41, "mean_states_per_eV_per_atom_in_ranges_from_the_fermi_level": {"−1.5 to 0 eV": 0.62, "−0.3 to 0 eV": 0.43, "0 to 0.3 eV": 0.48, "0 to 1.5 eV": 1.71}, "shares_at_the_fermi_level_percent": {"Ce 5d": 27, "Sn 5p": 25, "Ce 4f": 22, "Au 5d": 8, "Sn 5s": 4, "the rest": 13}, "states_at_the_fermi_level_per_eV_per_atom_of_its_element": {"Ce 5d": 0.51, "Ce 4f": 0.43, "Au 5d": 0.08, "Sn 5s": 0.046, "Sn 5p": 0.29}}, "ground_state": {"method": "r²SCAN", "program": "our DFT code", "energy_above_hull_meV_per_atom": 0, "magnetic_order": "ferrimagnetic", "kind_of_order_is_decided_in_this_method": false}, "notes_on_the_results": {"notes": ["Within 1.5 eV of the Fermi level the density of states, per eV and atom and averaged over about 0.1 eV, is highest (5.33) at +1.45 eV. Within 1.5 eV of the Fermi level it is lowest (0.40) at −0.10 eV.", "The remaining notes are on the crystal's structure and ground state.", "The magnetic order is undecided, since the lowest states are too close to rank with confidence."]}, "run_times": {"this_property": ["Our DFT code, r²SCAN single point with density of states, with its SCF unconverged (28 atoms, 96 k-points, 490-point k-mesh for the density of states, spin-polarised): 37 min on 16 vCPUs (Intel Xeon).", "Our DFT code, r²SCAN single point with density of states (28 atoms, 96 k-points, 490-point k-mesh for the density of states, spin-polarised): 21 min on 32 vCPUs (AMD EPYC).", "Our DFT code, r²SCAN single point with density of states (28 atoms, 288 k-points, 490-point k-mesh for the density of states, spin-polarised): 2.1 h on 16 vCPUs (Intel Xeon).", "Together these used 55 vCPU-hours."]}}